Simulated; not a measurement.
{"formula": "YZr4O9", "space_group": "P1", "property": "electric field gradients and quadrupole couplings", "method": {"name": "r²SCAN", "program": "dft", "known_error": "In our tests on 74 crystals, none a known magnet or with a U, 83 quadrupole couplings lay typically 10% from the measured ones, but small ones can be far off, and in four salts with nearly degenerate d orbitals Fe's Mössbauer splittings were mostly 1.6 to 3 times too large."}, "notes": ["The gradients are for atoms at rest. Vzz is the tensor's principal value of largest size. A coupling is the size of eQVzz/h, for the isotope's tabulated quadrupole moment Q (Stone, IAEA, INDC(NDS)-0833, 2021). A site's number counts its element's sites in the structure's order.", "The gradients are those of the magnetic state, whose order, uneven filling of the orbitals or slight distortion can give a site a gradient or an asymmetry that the structure's symmetry forbids. Where it makes a site's atoms differ, the largest is given. An NQR line leaves out the hyperfine field of that order, which would split it.", "The remaining notes are on the crystal's structure and ground state.", "r²SCAN can choose the wrong magnetic order, or give one to a crystal that really has none."], "caution": "Some of these results are doubtful; see the notes after them.", "values": {"sites": {"Y": {"Vzz_1e21_V_per_m2": 8.8, "asymmetry": 0.96}, "Zr1": {"Vzz_1e21_V_per_m2": 11.3, "asymmetry": 0.24, "isotope": "91Zr", "quadrupole_coupling_size_MHz": 48.2, "highest_NQR_line_MHz": 14.3}, "Zr2": {"Vzz_1e21_V_per_m2": 5.78, "asymmetry": 0.84, "isotope": "91Zr", "quadrupole_coupling_size_MHz": 24.6, "highest_NQR_line_MHz": 6.68}, "Zr3": {"Vzz_1e21_V_per_m2": -7.85, "asymmetry": 0.18, "isotope": "91Zr", "quadrupole_coupling_size_MHz": 33.4, "highest_NQR_line_MHz": 9.95}, "Zr4": {"Vzz_1e21_V_per_m2": -7.39, "asymmetry": 0.89, "isotope": "91Zr", "quadrupole_coupling_size_MHz": 31.5, "highest_NQR_line_MHz": 8.47}, "O1": {"Vzz_1e21_V_per_m2": 1.55, "asymmetry": 0.85, "Vzz_axis": "at 76° to its shortest bond (to Zr)", "isotope": "17O", "quadrupole_coupling_size_MHz": 0.957, "highest_NQR_line_MHz": 0.26}, "O2": {"Vzz_1e21_V_per_m2": 1.63, "asymmetry": 0.99, "isotope": "17O", "quadrupole_coupling_size_MHz": 1.01, "highest_NQR_line_MHz": 0.268}, "O3": {"Vzz_1e21_V_per_m2": 2.41, "asymmetry": 0.7, "Vzz_axis": "at 63° to its shortest bond (to Zr)", "isotope": "17O", "quadrupole_coupling_size_MHz": 1.49, "highest_NQR_line_MHz": 0.414}, "O4": {"Vzz_1e21_V_per_m2": 3.02, "asymmetry": 0.86, "Vzz_axis": "at 45° to its shortest bond (to Zr)", "isotope": "17O", "quadrupole_coupling_size_MHz": 1.87, "highest_NQR_line_MHz": 0.505}, "O5": {"Vzz_1e21_V_per_m2": -1.85, "asymmetry": 0.74, "Vzz_axis": "at 42° to its shortest bond (to Zr)", "isotope": "17O", "quadrupole_coupling_size_MHz": 1.14, "highest_NQR_line_MHz": 0.316}, "O6": {"Vzz_1e21_V_per_m2": -2.38, "asymmetry": 0.81, "Vzz_axis": "at 36° to its shortest bond (to Zr)", "isotope": "17O", "quadrupole_coupling_size_MHz": 1.47, "highest_NQR_line_MHz": 0.402}, "O7": {"Vzz_1e21_V_per_m2": -0.87, "asymmetry": 0.97, "isotope": "17O", "quadrupole_coupling_size_MHz": 0.541, "highest_NQR_line_MHz": 0.144}, "O8": {"Vzz_1e21_V_per_m2": -0.92, "asymmetry": 0.79, "Vzz_axis": "towards a neighbouring Zr", "isotope": "17O", "quadrupole_coupling_size_MHz": 0.571, "highest_NQR_line_MHz": 0.156}, "O9": {"Vzz_1e21_V_per_m2": -2.89, "asymmetry": 0.25, "Vzz_axis": "at 90° to its shortest bond (to Zr)", "isotope": "17O", "quadrupole_coupling_size_MHz": 1.79, "highest_NQR_line_MHz": 0.531}}}, "structure": {"cell": {"a": 5.193, "b": 6.144, "c": 6.252, "alpha": 80.55, "beta": 69.04, "gamma": 67.4}, "sites": [["Y", "1a", 0, 0, 0], ["Zr", "1a", 0.2536, 0.4237, 0.2126], ["Zr", "1a", 0.3607, 0.8475, 0.4292], ["Zr", "1a", 0.6423, 0.2449, 0.5503], ["Zr", "1a", 0.7587, 0.6566, 0.7957], ["O", "1a", 0.0544, 0.1662, 0.2788], ["O", "1a", 0.2235, 0.4902, 0.548], ["O", "1a", 0.3895, 0.7348, 0.1248], ["O", "1a", 0.4248, 0.9717, 0.7242], ["O", "1a", 0.5731, 0.0855, 0.2925], ["O", "1a", 0.6477, 0.3435, 0.8847], ["O", "1a", 0.7289, 0.5792, 0.4826], ["O", "1a", 0.9488, 0.935, 0.6652], ["O", "1a", 0.9968, 0.6279, 0.0086]], "relaxed_in": "r²SCAN", "starting_structure": "a calculated one from the Materials Project"}, "ground_state": {"method": "r²SCAN", "program": "dft", "energy_above_hull_meV_per_atom": 83, "magnetic_order": "ferromagnetic", "kind_of_order_is_decided_in_this_method": false}, "notes_on_the_results": {"notes": ["By Löwdin's projections, O3's p orbital along the axis of Vzz holds 1.64 electrons, and the two across it 1.68 each on average; O4's p orbital along the axis of Vzz holds 1.65 electrons, and the two across it 1.69 each on average; O9's p orbital along the axis of Vzz holds 1.72 electrons, and the two across it 1.64 each on average. These counts move charge from anions to cations, so they compare only between sites with like neighbours, and to about 0.03 electron. In our tests an imbalance of under 0.2 electron followed the gradient poorly.", "Where the asymmetry is near 1, Vzz's sign and axis say little.", "The remaining notes are on the crystal's structure and ground state.", "The magnetic order is undecided, since the lowest states are too close to rank with confidence.", "The gap depends on the order: in r²SCAN and on the same k-points, another state, with opposed spins and no net moment, has a gap that is 0.12 eV wider.", "In r²SCAN, a gap as narrow as this crystal's is often half the real one, or less."]}, "run_times": {"this_property": ["r²SCAN single point with electric field gradients (14 atoms, 252 k-points, spin-polarised): 43 s on 16 vCPUs (AMD EPYC).", "r²SCAN single point (14 atoms, 252 k-points, spin-polarised): 58 s on 16 vCPUs (AMD EPYC).", "Together these used 27 vCPU-minutes."]}}